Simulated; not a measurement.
{"formula": "RbF", "space_group": "Fm-3m", "property": "the optical frequencies, with the atoms that move in each", "method": {"name": "lattice dynamics at Γ, starting from the crystal as relaxed in revPBE+D3", "program": "our DFT code", "run_in": "revPBE+D3", "as_run": ["Our DFT code calculated the vibrations at Γ by perturbation theory in revPBE+D3, for the relaxed crystal."], "in_general": "The harmonic frequencies at the zone centre of the primitive cell are calculated in the ground state's own method and magnetic order, for a metal or an insulator. They leave out the longitudinal shift, anharmonicity and the rest of the zone, so they can't show that a crystal is stable. Against 15 or more crystals' measurements, r²SCAN's and HSE06's highest frequency was typically 2 or 3% off, more if soft. Our DFT code gives the force constants, or VASP the forces on displaced atoms, from which our own scripts take them. The scripts impose the crystal's symmetry and the acoustic sum rule, and find the modes."}, "notes": ["Our DFT code calculated the vibrations at Γ by perturbation theory in revPBE+D3, for the relaxed crystal."], "values": {"lowest_optical_vibration_at_Γ_in_cm⁻¹": 136, "highest_vibration_at_Γ_without_the_longitudinal_shift_in_cm⁻¹": 136}, "structure": {"cell": {"a": 5.751}, "sites": [["Rb", "4a", 0, 0, 0], ["F", "4b", 0.5, 0.5, 0.5]], "relaxed_in": "revPBE+D3", "starting_structure": "a measured one from the Crystallography Open Database"}, "notes_on_the_results": {"notes": ["Optical vibrations at Γ in cm⁻¹: 136 (×3). Its kinetic energy is 82% F and 18% Rb. In a polar crystal these are the transverse frequencies.", "Each element's frequency in cm⁻¹, if one of its atoms moved in every primitive cell, all in step, with the other atoms held, as a root mean square over sites and directions: Rb 58 and F 123. The root mean square of all the frequencies at Γ, with the three acoustic ones as zero, is 96 cm⁻¹."]}, "run_times": {"this_calculation": ["Our DFT code, revPBE+D3 DFPT Γ-point phonons with their ground state (2 atoms, 6×6×6 k-mesh): 2 s on 4 vCPUs (Intel Xeon)."]}}